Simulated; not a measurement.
{"title": "A matched pair for the selective deposition of Ru: Ru(EtCp)(NC₄H₄), with SiMe₃(NMe₂) as the inhibitor, on TiN(100) and on SiO₂", "precursor": "Ru(EtCp)(NC₄H₄) [(ethylcyclopentadienyl)(pyrrolyl)ruthenium]", "inhibitor": "SiMe₃(NMe₂) [(dimethylamino)trimethylsilane]", "co-reactant": "H₂ [hydrogen]", "series": ["Selective deposition: each precursor, after SiMe₃(NMe₂) [(dimethylamino)trimethylsilane], on two surfaces. The first is bare TiN(100), and the second is amorphous SiO₂ with 4.1 OH per nm²", "Selective deposition: Ru(EtCp)(NC₄H₄) [(ethylcyclopentadienyl)(pyrrolyl)ruthenium], after each inhibitor, on two surfaces. The first is bare TiN(100), and the second is amorphous SiO₂ with 4.1 OH per nm²"], "method": "Plane-wave PAW DFT, on periodic slabs. Learned potentials quenched any glass and proposed the poses and paths, and r²SCAN+rVV10 refined the lowest, so it gives the structures, bond lengths and charges. The other functionals' energies are single points on those structures, with hybrids only where the slab has a gap. A lower pose or path may exist, and only a few sorts of first reaction were searched. On a layer those were up to three sorts at what is left of the surface, and one attack on the inhibitor.", "known_errors": "Such calculations failed our test of whether they predict a measured selectivity. A kinetic rule, which we fixed beforehand, turned their energies into a call of growth on one surface, on the other, or with no selectivity. It was right for 22 of 50 published cases (44%), where always saying “no selectivity” is right for 25. Of the 25 selective cases it got 6 and had 3 backwards, and it called 9 of the other 25 selective. Where all the functionals agreed it was right for 19 of 38. On 24 further cases it got 11, as does that same guess. This tests the slabs, the energies and that rule together, and says nothing of any one energy's accuracy. The simpler comparisons of rates that are given here weren't tested themselves, and neither they nor the methods' agreement should be read as a forecast of whether or where a film grows. Each surface is one small, ideal patch, which is taken to stay as it is. A rate is that of the most reactive site that was found, however scarce, so a face with few such sites can seem as reactive as one with many. Steps, grain boundaries, dirt, later reactions, the precursor's decomposition in the gas and the growth of nuclei are left out, so a ratio of first steps' rates isn't a film's selectivity. This method's transition states missed our check against measurements: r²SCAN+rVV10 put 18 of 19, mostly of small molecules on silicon and metals, lower against the gas than experiments do, and was off by 0.38 eV on average (76% of their mean size, or 3.7 decades in a rate at 250 °C), and rev-vdW-DF2 by 0.30 eV (59%). A second check judged r²SCAN+rVV10's mean errors by pass marks that we fixed beforehand. Its measurements are mostly of small molecules, and its desorptions mostly of weakly bound ones, near 200 K. The 55 free-energy barriers to desorption from metals were 22% off, mostly too high, which passes, but is no better than guessing one value for all (rev-vdW-DF2 was 30% off, mostly too low, and misses). Without Au and Ag r²SCAN+rVV10's error is 32%, which would miss. The 31 on bare oxides and graphite were 18% off, which passes (rev-vdW-DF2 was 29% off, and misses). The 20 prefactors of desorption were 1.5 decades off, mostly too high, which only just passes, but is no better than guessing one value for all. The 16 free-energy barriers to a first reaction on metals were 26% off, mostly too low, which misses (rev-vdW-DF2 was 26% off, mostly too low, and misses). The 14 free-energy barriers to a layer's decomposition on metals were 51% off, mostly too high, which misses, and is no better than guessing one value for all (rev-vdW-DF2 was 50% off, and misses). The worst was four times too high, in a perfect layer that left its fragments no free site, and 3 more layers gave no value. The 10 chances that a precursor reacts at a collision were 4.2 decades off, too high in 8, which misses, and is no better than guessing one value for all (rev-vdW-DF2 was 4.0 decades off, too high in 8, and misses). About half of those references are our estimates from the dose that saturates a face, whereas the calculation is for its best site. The 12 chances that H₂ or CH₄ reacts at a collision with a metal were 1.6 decades off, too high in 12, which passes (rev-vdW-DF2 was 1.0 decades off, too high in 10, and passes). The 43 full layers' densities were 27% off, which misses. On metals the outcome was right for 42 of 43 molecules that react on heating, and 18 of 27 that leave whole, which misses. Another 5 of its slowest cases hadn't ended. No rate was checked for a precursor of Mo, Ru or Hf, on a native oxide, or for any precursor on a layer. The SiO₂ slab isn't in its lowest form. The values here count from the slab as it was prepared, unless they say otherwise.", "definitions": "Energies are electronic ones, in eV, with no zero-point term. A binding energy, a top and a reaction energy count from the surface and the molecule apart, and are negative where they lie lower. A reaction's top is its highest saddle, or what stands in for one, and its products may lie higher still. Its barrier is that top above the whole molecule's bound state, as it's given. No barrier was searched between that state and the gas or a path's start, so the desorption barrier is taken as the binding's size. A reaction's values are those of the site where its path was followed, and its product may lie lower at another. A table of the fastest reaction's rates takes each method's own fastest at each temperature. But on a layer each reaction's way in from the gas was followed too, and gives the top where it's the harder step. A layer's loss counts from the intact layer, with any co-reactant apart. It's that of one of the better-held molecules, so a weaker one may go sooner, and the last ones later. A method that has no value for it is given r²SCAN+rVV10's in the fates. Those and the uptakes are a freshly dosed layer's, before any co-reactant. A star marks what is bound to the surface, and ·H a molecule or ligand that has taken up a hydrogen.", "rates": {"about": "Rates are by transition-state theory, from each named method's energies on r²SCAN+rVV10's structures, with a value for each temperature. The spread is the range of the methods' logarithms. rev-vdW-DF2 and optB88-vdW are close kin, so their agreement shows little. Gases are ideal, with their translation, rigid rotation, symmetry number and spin. Calculated vibrations are r²SCAN+rVV10's harmonic ones, of the whole molecule and of the surface's light atoms that it engages. A small imaginary one counts as real, and any under 50 cm⁻¹ is raised to that. Estimated vibrations come from a rule of ours, which turns a gas's rigid motions into soft vibrations and is fitted to calculated ones, so their prefactors are only typical ones. On 919 calculated states, most of them outside that fit, it misses the free energy's thermal part by 12% on average (about 13-fold in a rate at 280 °C), and by far more with bulky ligands, so it's shifted to match a like calculated state where there is one. For a bulky precursor that is bonded or reacting on an insulator's layer, that shift instead comes from fits of ours to how tightly its structure is held, made on about 4,000 calculated states. With each face left out in turn, they miss those states' thermal part by 5% on average (about threefold in a rate at 250 °C). They're less sure in the most crowded states, and at a top that is no saddle. Every site is taken to cover 0.2 nm², to match the calculated one, to ignore its neighbours and to trap each molecule that strikes it while it's empty. Desorption follows from that by detailed balance. “At once” marks a constant over kT/h, about 10¹³ s⁻¹, where this theory fails and no spread is given. A reaction's rate is how fast an unreacted site is converted for good, if that were its only reaction. A product can fall back until its by-product leaves, or until a further step uses it up, which is assumed to take a second. Only the time that a site spends unreacted is counted, unless a reaction's note says otherwise, so a rate can exceed that step's. A layer's group that leaves as a molecule counts as lost only once it's in the gas. An H atom that splits off an arriving molecule on a metal is assumed not to return. The rate includes the wait for a molecule, so it can't exceed the collisions, and methods that all reach that limit may still differ on the barrier. Tunnelling, other conformers and a weakly bound molecule's free gliding are left out, so the spread isn't the whole error. These are single steps on an ideal face, and not rates of growth.", "celsius": [150, 250, 350], "pressures_Pa": {"precursor": 10, "inhibitor": 100, "co-reactant": 100}}, "surfaces": {"TiN(100)": {"is": "bare TiN(100)", "work_function_eV": {"r²SCAN+rVV10": 2.79}}, "SiO₂": {"is": "amorphous SiO₂ with 4.1 OH per nm²", "note": "This is one patch of 1.5 nm² of one glass, whose sites differ from each other and from other patches'. It has strained small rings, and hollows about 5 Å deep.", "slab's_band_edges_from_the_vacuum_eV": {"r²SCAN+rVV10": {"highest_filled": -8.15, "lowest_empty": -1.93}, "HSE06-D3(BJ)": {"highest_filled": -9.09, "lowest_empty": -1.75}}}}, "precursor_on_the_clean_surfaces": {"TiN(100)": {"doubts": ["Some of these results are doubtful; see the notes after them."], "whole_molecule": {"held_by": "1 bond between its N and the face's Ti", "shortest_distances_Å": {"its N to the face's Ti": 2.24}, "bader_charge_of_the_bound_molecule_e": -0.11, "binding_energy_eV": {"r²SCAN+rVV10": -1.65, "rev-vdW-DF2": -1.42, "optB88-vdW": -1.66, "spread": "0.24 eV (15%)"}, "vibrations": "calculated", "desorption": {"log10_prefactor_per_second_at_250_C": 18.3, "log10_rate_constant_per_second": {"r²SCAN+rVV10": [-0.3, 3.2, 5.6], "rev-vdW-DF2": [2.3, 5.4, 7.4], "optB88-vdW": [-0.5, 3.1, 5.5], "spread": [2.8, 2.3, 1.9]}}}, "fastest_reaction_by_r²SCAN+rVV10_at_250_C": {"equation": "Ru(EtCp)(NC₄H₄) → Ru(EtCp)* + NC₄H₄*", "doubts": ["Its top is the highest structure on the lowest way through all that DFT's search calculated, and may be no true saddle.", "Some of these results are doubtful; see the notes after them."], "sort": "scission of its Ru–NC₄H₄ bond", "lengths_at_its_top_Å": {"Ru–N, parting": 2.97, "Ru–C, parting": 3.17}, "bader_charge_of_the_gas's_atoms_at_its_end_e": -0.99, "reaction_energy_eV": {"r²SCAN+rVV10": -2.56, "rev-vdW-DF2": -2.2, "optB88-vdW": -2.53, "spread": "0.36 eV (14%)"}, "vibrations": "calculated and estimated", "log10_prefactor_per_second_at_250_C": 13.2, "notes_on_the_results": {"doubts": ["An approximate top stands in for its transition state, so its rate is rough.", "A stretch of that way, between two like minima, has no located saddle, and a higher one may lie there.", "Its reaction energy is that of a lower form of the product, to which no way was calculated."]}}, "other_reactions": [{"equation": "Ru(EtCp)(NC₄H₄) → C₁₁H₁₂NRu* + H*, by C–H scission, with the H going to the face's N", "doubts": ["Some of these results are doubtful; see the notes after them."], "r²SCAN+rVV10": {"reaction_energy_eV": -0.91}, "notes_on_the_results": {"doubts": ["At 250 °C its product mostly falls back.", "On its path the molecule comes near its periodic image, so the values include that contact."]}}, {"equation": "Ru(EtCp)(NC₄H₄) → C₁₁H₁₂NRu* + H*, by C–H scission, on the face's metal atoms", "doubts": ["Some of these results are doubtful; see the notes after them."], "r²SCAN+rVV10": {"reaction_energy_eV": -1.63}, "notes_on_the_results": {"doubts": ["Its path passes through a minimum at -2.63 eV in r²SCAN+rVV10, and its rate includes the wait there, with another state's vibrations standing in for that minimum's."]}}, {"equation": "Ru(EtCp)(NC₄H₄) → Ru(NC₄H₄)* + EtCp*", "doubts": ["Some of these results are doubtful; see the notes after them."], "r²SCAN+rVV10": {"reaction_energy_eV": -1.71}, "notes_on_the_results": {"doubts": ["Its path passes through a minimum at -2.60 eV in r²SCAN+rVV10, and its rate includes the wait there, with another state's vibrations standing in for that minimum's.", "On its path the molecule comes near its periodic image, so the values include that contact."]}}], "notes_on_the_results": {"doubts": ["The lowest pose, at -2.58 eV in r²SCAN+rVV10, has one of the molecule's own bonds open. It isn't taken as the bound molecule, as a reaction's path opens such a bond on its way. That can be easy, and a molecule that settles in that pose is held more firmly, and may face higher barriers, than is given."]}}, "SiO₂": {"cell": "1.45 nm², 101 atoms before the gas, 1×1 k-points and 540 eV", "whole_molecule": {"held_by": "2 hydrogen bonds between its N and the face's H", "shortest_distances_Å": {"its N to the face's H": 1.61}, "bader_charge_of_the_bound_molecule_e": 0.1, "binding_energy_eV": {"r²SCAN+rVV10": -1.49, "rev-vdW-DF2": -1.44, "optB88-vdW": -1.76, "HSE06-D3(BJ)": -1.63, "ωB97M-V": -1.49, "spread": "0.32 eV (21%)"}, "vibrations": "calculated", "desorption": {"log10_prefactor_per_second_at_250_C": 18.8, "log10_rate_constant_per_second": {"r²SCAN+rVV10": [2.0, 5.2, 7.4], "rev-vdW-DF2": [2.6, 5.7, 7.8], "optB88-vdW": [-1.1, 2.7, 5.3], "HSE06-D3(BJ)": [0.4, 3.9, 6.3], "ωB97M-V": [2.0, 5.3, 7.4], "spread": [3.7, 3.0, 2.5]}}}, "fastest_reaction_by_r²SCAN+rVV10_at_250_C": {"equation": "O–H* + Ru(EtCp)(NC₄H₄) → O–Ru(EtCp)* + pyrrole", "doubts": ["Its rate, and any one energy for its whole equation, let the by-product leave as the product takes its settled form, which has more bonds to the face. No barrier to that was searched for, so the rate is an upper limit."], "sort": "exchange of its NC₄H₄ with the face's O–H", "lengths_at_its_top_Å": {"O–H, parting": 1.65, "H–N, forming": 1.05, "Ru–O, forming": 2.64}, "reaction_energy_with_the_by_product_in_the_gas_eV": {"r²SCAN+rVV10": 0.42, "rev-vdW-DF2": 0.45, "optB88-vdW": 0.11, "HSE06-D3(BJ)": 0.37, "ωB97M-V": 0.42, "spread": "0.34 eV (81%)"}, "vibrations": "calculated", "log10_prefactor_per_second_at_250_C": 12.6, "notes_on_the_results": {"doubts": ["A path with a saddle 0.73 eV lower was passed over, for its poorer product or its other stages."]}}, "other_reactions": [{"equation": "O–H* + Ru(EtCp)(NC₄H₄) → O–Ru(NC₄H₄)* + EtCpH", "doubts": ["Its rate, and any one energy for its whole equation, let the by-product leave as the product takes its settled form, which has more bonds to the face. No barrier to that was searched for, so the rate is an upper limit.", "Some of these results are doubtful; see the notes after them."], "r²SCAN+rVV10": {"reaction_energy_with_the_by_product_in_the_gas_eV": 1.74}, "notes_on_the_results": {"doubts": ["Another proposed path, which might be lower, came to nothing in DFT."]}}]}}, "inhibitor_on_the_clean_surfaces": {"TiN(100)": {"whole_molecule": {"held_by": "1 bond between its N and the face's Ti", "shortest_distances_Å": {"its N to the face's Ti": 2.53}, "its_most_stretched_bond": "Si–N, by 3%", "bader_charge_of_the_bound_molecule_e": -0.07, "binding_energy_eV": {"r²SCAN+rVV10": -1.21, "rev-vdW-DF2": -0.98, "optB88-vdW": -1.16, "spread": "0.23 eV (19%)"}, "vibrations": "calculated", "desorption": {"log10_prefactor_per_second_at_250_C": 19.3, "log10_rate_constant_per_second": {"r²SCAN+rVV10": [6.1, 8.7, 10.4], "rev-vdW-DF2": [8.9, 10.9, 12.2], "optB88-vdW": [6.8, 9.2, 10.8], "spread": [2.8, 2.2, 1.8]}}}, "fastest_reaction_by_r²SCAN+rVV10_at_250_C": {"equation": "SiMe₃(NMe₂) → C₅H₁₄NSi* + H*, by C–H scission, on the face's metal atoms", "doubts": ["Some of these results are doubtful; see the notes after them."], "sort": "scission of one of its C–H bonds on the face's metal atoms", "lengths_at_its_top_Å": {"C–H, parting": 1.67}, "bader_charge_of_the_gas's_atoms_at_its_end_e": -1.1, "vibrations": "calculated", "notes_on_the_results": {"doubts": ["By r²SCAN+rVV10 at 250 °C its H could return within a second, so its rate holds only if that H is carried off."]}}, "other_reactions": [{"equation": "SiMe₃(NMe₂) → C₅H₁₄NSi* + H*, by C–H scission, with the H going to the face's N", "notes_on_the_results": {"doubts": ["At 250 °C its product mostly falls back."]}}, {"equation": "SiMe₃(NMe₂) → SiMe₃* + NMe₂*", "notes_on_the_results": {"doubts": ["At 250 °C its product mostly falls back."]}}]}, "SiO₂": {"cell": "1.45 nm², 101 atoms before the gas, 1×1 k-points and 540 eV", "whole_molecule": {"held_by": "1 hydrogen bond between its N and the face's H", "shortest_distances_Å": {"its N to the face's H": 1.61}, "its_most_stretched_bond": "Si–N, by 3%", "bader_charge_of_the_bound_molecule_e": 0.12, "binding_energy_eV": {"r²SCAN+rVV10": -1.08, "rev-vdW-DF2": -1.06, "optB88-vdW": -1.3, "HSE06-D3(BJ)": -1.18, "ωB97M-V": -1.06, "spread": "0.24 eV (22%)"}, "vibrations": "calculated", "desorption": {"log10_prefactor_per_second_at_250_C": 18.4, "log10_rate_constant_per_second": {"r²SCAN+rVV10": [8.8, 10.3], "rev-vdW-DF2": [6.8, 9.0, 10.5], "optB88-vdW": [4.0, 6.7, 8.6], "HSE06-D3(BJ)": [5.4, 7.9, 9.6], "ωB97M-V": [6.9, 9.1, 10.6]}}}, "fastest_reaction_by_r²SCAN+rVV10_at_250_C": {"equation": "O–H* + SiMe₃(NMe₂) → O–SiMe₃* + HNMe₂", "doubts": ["Some of these results are doubtful; see the notes after them."], "sort": "exchange of its NMe₂ with the face's O–H", "lengths_at_its_top_Å": {"O–H, parting": 2.16, "H–N, forming": 1.02, "Si–O, forming": 1.93}, "reaction_energy_with_the_by_product_in_the_gas_eV": {"r²SCAN+rVV10": -0.99, "rev-vdW-DF2": -0.92, "optB88-vdW": -1.02, "HSE06-D3(BJ)": -1.01, "ωB97M-V": -1.0, "spread": "0.10 eV (10%)"}, "desorption_barrier_of_the_by_product_eV": {"r²SCAN+rVV10": 0.51, "rev-vdW-DF2": 0.47, "optB88-vdW": 0.66, "HSE06-D3(BJ)": 0.54, "ωB97M-V": 0.54, "spread": "0.19 eV (37%)"}, "vibrations": "calculated", "log10_prefactor_per_second_at_250_C": 12.1, "notes_on_the_results": {"doubts": ["An approximate top stands in for its transition state, so its rate is rough.", "Its top is a saddle that a separate search of ours found, and wasn't converged again here."]}}}}, "inhibitor_layers": {"TiN(100)": {"form": "a layer of SiC₅H₁₄N from SiMe₃(NMe₂), held by C–Ti and N–Ti bonds (SiMe₃(NMe₂) → SiC₅H₁₄N* + ½ H₂)", "doubts": ["Some of these results are doubtful; see the notes after them."], "molecules_in_the_cell": 4, "molecules_per_nm2": 2.2, "height_Å": 5.5, "bonds_to_the_face": {"C–Ti": {"for_each_molecule": 1.0, "mean_Å": 2.22}, "N–Ti": {"for_each_molecule": 1.0, "mean_Å": 2.41}}, "share_of_the_face_hidden_from_above": 0.92, "widest_opening_from_above_Å": 1.5, "widest_opening_with_one_missing_Å": 5.3, "energy_of_adding_the_first_eV": {"r²SCAN+rVV10": -0.99, "rev-vdW-DF2": -0.67, "optB88-vdW": -0.88, "spread": "0.32 eV (32%)"}, "notes_on_the_results": {"doubts": ["By r²SCAN+rVV10 this form wouldn't be taken up in 100 s at 100 Pa and then stay for a second, between 100 and 300 °C, so the layer may not form.", "The program warned of the cell with 1 molecule (density in vacuum).", "The program warned of the cell with 2 molecules (density in vacuum).", "The program warned of the cell with 3 molecules (density in vacuum).", "The program warned of the cell with 4 molecules (density in vacuum).", "The program warned of the cell with 5 molecules (density in vacuum).", "The program warned of the layer with a hole (density in vacuum)."]}}, "SiO₂": {"form": "a layer of SiC₃H₉ from SiMe₃(NMe₂), held by Si–O bonds, in place of some of the face's H (SiMe₃(NMe₂) + H* → SiC₃H₉* + C₂H₇N)", "molecules_in_the_cell": 4, "molecules_per_nm2": 2.8, "height_Å": 3.1, "bonds_to_the_face": {"Si–O": {"for_each_molecule": 1.0, "mean_Å": 1.67}}, "share_of_the_face_hidden_from_above": 0.79, "widest_opening_from_above_Å": 3.2, "widest_opening_with_one_missing_Å": 5.1, "face's_protons_left_in_the_cell": {"O–H": 2}, "energy_of_adding_the_first_eV": {"r²SCAN+rVV10": -1.06, "rev-vdW-DF2": -0.97, "optB88-vdW": -1.11, "HSE06-D3(BJ)": -1.12, "ωB97M-V": -1.06, "spread": "0.15 eV (14%)"}, "loss_by_heat": {"equation": "C₃H₉OSi* + H* → C₃H₁₀OSi", "doubts": ["Some of these results are doubtful; see the notes after them."], "reaction_energy_with_the_by_product_in_the_gas_eV": {"r²SCAN+rVV10": 2.16, "rev-vdW-DF2": 1.95, "optB88-vdW": 2.21, "HSE06-D3(BJ)": 2.31, "ωB97M-V": 2.17, "spread": "0.36 eV (17%)"}, "vibrations": "calculated and estimated", "log10_rate_per_molecule_per_second": {"r²SCAN+rVV10": [-5.6, -1.4, 1.1], "rev-vdW-DF2": [-3.7, -0.4, 1.9], "optB88-vdW": [-6.0, -1.5, 1.2], "HSE06-D3(BJ)": [-7.2, -2.5, 0.2], "ωB97M-V": [-5.7, -1.7, 0.8], "spread": [3.5, 2.1, 1.7]}, "notes_on_the_results": {"doubts": ["Its top has no imaginary vibration among the atoms that were moved, so it's very flat, or needs more of the face to move.", "A path with a saddle 0.28 eV lower was passed over, for its poorer product or its other stages.", "The step C₃H₉OSi* + H* → C₃H₁₀OSi uses up a cell's 2 remaining acidic H, so by itself it can take at most 2 of its 4 molecules, and only thins the layer.", "The layer is crowded, in that its weakest molecule gains 0.4 eV less than a lone one in r²SCAN+rVV10. Any one molecule's loss can relieve that, so a fast loss may only thin the layer."]}}, "loss_by_H₂": {"equation": "C₃H₉Si* + H₂ → C₃H₁₀Si + H*", "doubts": ["Some of these results are doubtful; see the notes after them."], "reaction_energy_with_the_by_product_in_the_gas_eV": {"rev-vdW-DF2": 1.13, "optB88-vdW": 1.4, "HSE06-D3(BJ)": 1.21, "ωB97M-V": 1.29}, "vibrations": "calculated", "log10_rate_per_molecule_per_second": {"rev-vdW-DF2": [-24.9, -19.4, -15.7], "optB88-vdW": [-25.6, -20.0, -16.1], "HSE06-D3(BJ)": [-25.7, -16.2], "ωB97M-V": [-27.4, -21.4, -17.4]}, "notes_on_the_results": {"doubts": ["The layer is crowded, in that its weakest molecule gains 0.4 eV less than a lone one in r²SCAN+rVV10. Any one molecule's loss can relieve that, so a fast loss may only thin the layer."]}}}}, "precursor_on_a_full_layer": {"TiN(100)": "It wasn't calculated, since this layer isn't shown to stay at any of these temperatures, by any of the methods.", "SiO₂": {"note": "These take the layer as given, though r²SCAN+rVV10 doesn't show it to stay at 350 °C.", "cell": "1.45 nm², with 149 atoms in the slab and its layer, 1×1 k-points and a cutoff of 540 eV", "not_searched": ["The clean face's reaction O–H* + Ru(EtCp)(NC₄H₄) → O–Ru(NC₄H₄)* + EtCpH wasn't searched here."], "whole_molecule": {"held_by": "no bond or hydrogen bond, going by distances", "shortest_distances_Å": {"its H to an inhibitor's H": 2.14}, "height_of_its_Ru_above_the_undisturbed_layer's_highest_heavy_atom_Å": 1.4, "bader_charge_of_the_bound_molecule_e": 0.0, "binding_energy_eV": {"r²SCAN+rVV10": -0.62, "rev-vdW-DF2": -0.54, "optB88-vdW": -0.85, "HSE06-D3(BJ)": -0.68, "ωB97M-V": -0.75, "spread": "0.31 eV (50%)"}, "vibrations": "estimated", "desorption": {"log10_rate_constant_per_second": {"r²SCAN+rVV10": [11.9, "at once", "at once"], "rev-vdW-DF2": [12.9, "at once", "at once"], "optB88-vdW": [9.1, 10.8, 12.0], "HSE06-D3(BJ)": [11.2, 12.5, "at once"], "ωB97M-V": [10.3, 11.8, 12.8], "spread": [3.8, null, null]}}}, "fastest_reaction_by_r²SCAN+rVV10_at_250_C": {"equation": "O–H* + Ru(EtCp)(NC₄H₄) → O–Ru(EtCp)* + pyrrole", "doubts": ["Some of these results are doubtful; see the notes after them."], "sort": "exchange of its NC₄H₄ with the face's O–H", "lengths_at_its_top_Å": {"O–H, parting": 1.27, "H–N, forming": 1.25, "Ru–O, forming": 4.03}, "reaction_energy_with_the_by_product_in_the_gas_eV": {"r²SCAN+rVV10": 1.1, "rev-vdW-DF2": 1.23, "optB88-vdW": 0.93, "HSE06-D3(BJ)": 1.2, "ωB97M-V": 0.94, "spread": "0.30 eV (27%)"}, "vibrations": "calculated and estimated", "log10_prefactor_per_second_at_250_C": 12.1, "notes_on_the_results": {"doubts": ["In DFT its products didn't keep the equation's bonds while they lay together on the surface, so only their energy apart is given.", "Other bonds changed too, or an inhibitor was pushed up, and the energies include that."]}}}}, "precursor_on_a_layer_with_one_molecule_missing": {"TiN(100)": "It wasn't calculated, since this layer isn't shown to stay at any of these temperatures, by any of the methods.", "SiO₂": {"note": "These take the layer as given, though r²SCAN+rVV10 doesn't show it to stay at 350 °C.", "cell": "1.45 nm², with 137 atoms in the slab and its layer, 1×1 k-points and a cutoff of 540 eV", "not_searched": ["The clean face's reaction O–H* + Ru(EtCp)(NC₄H₄) → O–Ru(NC₄H₄)* + EtCpH wasn't searched here."], "whole_molecule": {"held_by": "no bond or hydrogen bond, going by distances", "shortest_distances_Å": {"its C to an inhibitor's H": 2.56}, "height_of_its_Ru_above_the_undisturbed_layer's_highest_heavy_atom_Å": 0.8, "bader_charge_of_the_bound_molecule_e": 0.01, "binding_energy_eV": {"r²SCAN+rVV10": -0.74, "rev-vdW-DF2": -0.64, "optB88-vdW": -0.97, "HSE06-D3(BJ)": -0.78, "ωB97M-V": -0.84, "spread": "0.33 eV (45%)"}, "vibrations": "estimated", "desorption": {"log10_prefactor_per_second_at_250_C": 18.0, "log10_rate_constant_per_second": {"r²SCAN+rVV10": [10.5, 11.9, 12.9], "rev-vdW-DF2": [11.7, 12.9, "at once"], "optB88-vdW": [7.8, 9.7, 11.0], "HSE06-D3(BJ)": [9.9, 11.5, 12.5], "ωB97M-V": [9.3, 11.0, 12.1], "spread": [3.9, 3.2, null]}}}, "other_reactions": [{"equation": "O–H* + Ru(EtCp)(NC₄H₄) → O–Ru(EtCp)* + pyrrole, at another place", "r²SCAN+rVV10": {"reaction_energy_with_the_by_product_in_the_gas_eV": 0.86}}]}}, "comparison": {"about": "These are calculated steps on ideal slabs, and no forecast of whether or where a film grows, even where the methods agree. A rule that we built on such steps called 22 of 50 published cases of selective deposition rightly (44%), where always saying “no selectivity” gets 25. What follows comes from the same states as the rates above. The precursor's uptake is how often an empty site gains it for at least a second. Where the bound molecule stays that long, every collision is assumed to count, less any that a calculated saddle before that state turns back. Otherwise it's the collisions times the chance of its likeliest reaction that leaves its central atom there. It has a range where a product can fall back or carry that atom off, or where the whole molecule, if it ignored its neighbours, would fill most sites but leaves within a second, as the further step that uses that state up takes a second or no time. Where r²SCAN+rVV10 has a by-product leave within that second, its calculated exit is the further step, and gives no range. By our own criterion the inhibitor stays where a lone molecule takes the layer's form within 100 s at 100 Pa, and then can't return to the gas within a second. A form that loses an H to a metal, or an acidic one to a bare metallic nitride's N or a metal's adsorbed O (whose hop to the metal is assumed), stays instead unless it's over 0.2 eV uphill in free energy, with that H adsorbed or gone as H₂ at 0.1 Pa, and always where we lack the H's energy. The layer is then taken to be complete, unless heat removes one of its molecules, or takes one over the top of a scission on a metal (other than a β hydrogen's), within a second, which may only thin it, and the precursor then has no rate. Nor has it where a form that wouldn't last crosses such a top, or loses one of two fragments other than H, sooner than it returns to the gas. Otherwise, where no form stays the surface is taken to be clean, though a few molecules may still break there, and where only another form does, whose layer wasn't calculated, the precursor has no rate. A layer is full by our own cut-off on what a further molecule gains, and a missing molecule's site is as it was before the inhibitor came. Further bonds, cross-links and reactions of a molecule's leftover ligands are left out, and only a few sorts of loss were searched. A form that has given off a by-product is assumed not to return, though on a hydroxylated oxide it might, by taking a neighbouring OH's proton.", "the_inhibitor's_fate": {"TiN(100)": {"r²SCAN+rVV10": ["reacts too slowly to stay", "reacts too slowly to stay", "reacts too slowly to stay"], "rev-vdW-DF2": ["reacts too slowly to stay", "reacts too slowly to stay", "reacts too slowly to stay"], "optB88-vdW": ["reacts too slowly to stay", "reacts too slowly to stay", "reacts too slowly to stay"]}, "SiO₂": {"r²SCAN+rVV10": ["stays", "stays", "is thinned by heat"], "rev-vdW-DF2": ["stays", "stays", "is thinned by heat"], "optB88-vdW": ["stays", "stays", "is thinned by heat"], "HSE06-D3(BJ)": ["stays", "stays", "is thinned by heat"], "ωB97M-V": ["stays", "stays", "is thinned by heat"]}}, "log10_of_the_precursor's_uptake_on_TiN(100)_over_that_on_SiO₂": {"without the inhibitor": {"r²SCAN+rVV10": ["0.0 to 5.6", 4.6, 3.6], "rev-vdW-DF2": ["-0.8 to 5.1", 3.3, 2.1], "optB88-vdW": [0.0, "0.0 to 1.6", 1.3], "spread": [5.6, 4.6, 2.3]}}, "at_250_C": {"the inhibitor": "By r²SCAN+rVV10, on TiN(100) the inhibitor reacts too slowly to stay, and on SiO₂ it stays. On TiN(100) the inhibitor would react in about 10^4.5 s, so a longer dose or a slightly lower barrier would leave some of it. On SiO₂ the inhibitor's own barrier is rough, as its top is no saddle. On SiO₂ heat removes a better-held molecule of the layer in very roughly 10^1 s (C₃H₉OSi* + H* → C₃H₁₀OSi, +2.2 eV), but that uses up the acidic H, and so only thins it. What that leaves can differ from the calculated gap. On SiO₂ one more molecule would still lower the free energy, by about 0.5 eV. On SiO₂ our full layer is denser than most measured trimethylsilyl layers on silica, so a real one may block far less.", "without the inhibitor": "By r²SCAN+rVV10, on TiN(100) the precursor is taken up by reacting (Ru(EtCp)(NC₄H₄) → C₁₁H₁₂NRu* + H*, by C–H scission, on the face's metal atoms), at about 10^4 s⁻¹. On TiN(100) the uptake is that into a deep minimum on that path, from which the rest of the reaction can be far slower. On TiN(100) that holds only if the H that it loses doesn't return. On SiO₂ the precursor is taken up by reacting (O–H* + Ru(EtCp)(NC₄H₄) → O–Ru(EtCp)* + pyrrole), at about 10^0 s⁻¹. On SiO₂ part of that reaction's way has no calculated top, so the rate may be too high. On SiO₂ that reaction may have an easier way than the one that is given, so the rate may be too low. Its calculated uptake is at least tenfold faster on TiN(100) by r²SCAN+rVV10 and rev-vdW-DF2, but left undecided between the two by optB88-vdW. It's over 1 s⁻¹ on both by optB88-vdW."}}}